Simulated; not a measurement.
{"formula": "Fr2AgAmBr6", "space_group": "Fm-3m", "property": "relaxed structure and formation energy", "method": {"name": "r²SCAN+rVV10", "program": "dft", "known_error": "On compounds of Pa to Cm in our tests, with or without rVV10, it missed over 50 measured formation enthalpies by 0.07 to 0.08 eV per atom and 147 volumes by 2.2% on average."}, "notes": ["DFT took every step of the relaxation. No distortion of lower symmetry was looked for, except any that an order of spins or orbitals brings, so the crystal may be unstable against one.", "The values with spin–orbit coupling rest on a further run, with no atom moved and the spins started along c. All the others leave it out. With Pa to Cm we haven't tested the coupling's effect on the formation energy against measurement, and it can differ much between functionals and between programs.", "The hull is built from a list of measured and predicted phases of these elements, in the same method. Most of those were relaxed by a learned potential and then loosely by DFT, which in a few left the potential's cell as it was.", "The density takes Am's mass number as 243.", "Our list of phases has no other structure of this formula, so none was compared.", "Nearly all the compounds of Am and Fr from which the hull is built are copies of like elements' compounds, so a missing competing phase is likelier than usual.", "A partly filled 5f shell has several states in r²SCAN, and a calculation can end in one that is up to 0.1 eV per atom above the lowest, with another gap and another ranking of the magnetic orders. In our tests against measurement, r²SCAN bound trivalent americium too weakly, by about 0.8 eV for each Am atom, and tetravalent by 0.4. So it can make americium divalent where it really isn't.", "The moments on americium are the spins alone, without the orbital moment. In trivalent americium, the usual kind, the orbital moment cancels the spin, so americium may really have no moment.", "Francium and americium have no stable isotopes, so this crystal is radioactive.", "Its gap is called direct or indirect in the zone of the magnetic cell, which is twice as large as the crystal's primitive cell and folds its bands. r²SCAN puts the filled 5f levels of americium too high and the empty ones too low, so the real gap may be much wider than r²SCAN's, as it was by 1.5 to 2 eV in our tests of three dioxides.", "r²SCAN+rVV10 can choose the wrong magnetic order, or give one to a crystal that really has none."], "caution": "Some of these results are doubtful; see the notes after them.", "values": {"formation_energy_eV_per_atom": -1.672, "energy_above_hull_meV_per_atom": 0, "band_gap_eV": 0.27, "gap_is_direct": false, "least_direct_gap_eV": 0.32, "density_g_per_cm3": 5.88, "volume_Å3_per_atom": 36.05, "magnetic_order": "antiferromagnetic", "kind_of_order_is_decided_in_this_method": true, "net_moment_μB_per_formula_unit": 0.0, "formation_energy_with_spin_orbit_eV_per_atom": -1.68, "band_gap_with_spin_orbit_eV": 0.29, "dimensions_of_bonding": 3, "is_polar": false, "nearest_neighbours_Å": {"Ag–Br": 2.81, "Am–Br": 2.84, "Fr–Br": 3.99}, "neighbours": {"Fr": "12 Br at 3.99 Å [FrBr₁₂ cuboctahedron]", "Ag": "6 Br at 2.81 Å [AgBr₆ octahedron]", "Am": "6 Br at 2.84 Å [AmBr₆ octahedron]", "Br": "1 Ag at 2.81 Å, 1 Am at 2.84 Å and 4 Fr at 3.99 Å"}, "lowest_mixture_of_other_formulas": [{"formula": "Fr2AmBr5", "space_group": "Pnma", "share_of_atoms": 0.8, "formation_energy_eV_per_atom": -1.964, "structure_is_by_analogy": true}, {"formula": "AgBr", "space_group": "Fm-3m", "share_of_atoms": 0.2, "formation_energy_eV_per_atom": -0.436, "structure_is_from": "the Materials Project"}], "energy_above_that_mixture_meV_per_atom": -14}, "structure": {"cell": {"a": 11.298}, "sites": [["Fr", "8c", 0.25, 0.25, 0.25], ["Ag", "4a", 0, 0, 0], ["Am", "4b", 0.5, 0.5, 0.5], ["Br", "24e", 0.2485, 0, 0]], "relaxed_in": "r²SCAN+rVV10", "before_relaxation": {"source": "a guess, made by putting other elements into another crystal's structure, with its cell estimated from like compounds, by learned potentials and a fit to DFT's volumes", "space_group": "Fm-3m", "cell": {"a": 11.515}, "sites": [["Fr", "8c", 0.25, 0.25, 0.25], ["Ag", "4a", 0, 0, 0], ["Am", "4b", 0.5, 0.5, 0.5], ["Br", "24e", 0.2493, 0, 0]]}}, "notes_on_the_results": {"notes": ["Through its 6 Br, Ag shares corners with 6 Am. Through its 6 Br, Am shares corners with 6 Ag. That count leaves out Fr.", "The formation energy is relative to bcc Fr (a calculated form, as the solid has never been made), fcc Ag, double hcp Am (antiferromagnetic in r²SCAN+rVV10, unlike the real metal) and solid Br₂.", "The relaxed crystal is itself among the listed phases, one built by analogy with a form of Cs₂AgCeBr₆.", "A distortion to a lower symmetry strains the crystal by up to 1.0% and shifts atoms by up to 0.02 Å, which is averaged out in the structure that is given.", "Spin–orbit coupling changes the gap by at most a third, and on average narrows the direct gaps by under a third of the least one, so the bands are taken not to be inverted by it."]}, "run_times": {"relaxation_and_ground_state": ["r²SCAN+rVV10 single point, 7 runs (10 atoms, spin-polarised): from 38 s (4×4×4 k-mesh, light settings) to 1.8 min (3×3×3 k-mesh) on 4 vCPUs (Intel Xeon), summing to 8.5 min.", "r²SCAN+rVV10 single point, 6 runs (spin-polarised): from 26 s (20 atoms, 32 k-points, light settings) to 2.9 min (20 atoms, 64 k-points) on 16 vCPUs (Intel Xeon), summing to 7.0 min.", "r²SCAN+rVV10 relaxation, 8 runs (spin-polarised): from 61 s (10 atoms, 5×5×5 k-mesh, 2 steps) to 27 min (40 atoms, 16 k-points, 7 steps) on 16 vCPUs, summing to 66 min.", "r²SCAN+rVV10 single point with band energies, 3 runs (20 atoms, spin-polarised): from 1.8 min (24 k-points, bands at 9 k-points) to 3.6 min (64 k-points, bands at 16 k-points) on 16 vCPUs (Intel Xeon), summing to 8.5 min.", "r²SCAN+rVV10+SOC single point with band energies, 2 runs (20 atoms, 24 k-points): 9.7 min (bands at 9 k-points) and 2.2 h (with a search for the band edges over many further k-points) on 16 vCPUs (Intel Xeon).", "Together these used 60 vCPU-hours."]}}